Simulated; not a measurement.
{"subject": "Segregation of Zr in place of Al to the (101)[010] symmetric tilt boundary of CuAl2 (θ phase)", "series": ["Guests in place of Al at the (101)[010] symmetric tilt boundary of CuAl2 (θ phase), in which the guest changes", "Zr in place of Al at the grain boundaries of CuAl2 (θ phase), in which the boundary changes"], "method": "Plane-wave PAW r²SCAN, at a cutoff of 450 eV, with no spin–orbit coupling, zero-point energy or entropy. The periodic cell has 168 sites and one guest for every 0.92 nm² of the boundary, 9.8 Å from its images. Its size is fixed, and its second boundary, whose atoms are held, is 13.3 Å away. The learned potential PET-MAD proposed forms at the boundary from 42 starts. r²SCAN relaxed 5 of those forms, mostly the likeliest to be lowest. The perfect crystal, in a cell of 96 sites, was searched likewise. Throughout, the perfect crystal included, the guest replaces one Al atom. It may prefer another sort of site, which isn't compared here. A guest beside a vacancy wasn't tried, and a large one may lie lower there. Relaxations ran to 0.015 eV/Å, looser than the program's default, on 4 k-points with a Gaussian smearing of 0.25 eV. Each energy is a single point on 23 k-points, at a smearing of 0.15 eV, with a search for lower electronic states, extrapolated to no smearing. In those the program solves a few k-points and interpolates to the rest, which isn't its default, and the search's trials take a coarser mesh. The other cells' meshes are about as dense. The other methods are such single points on r²SCAN's lowest structures, scaled to their own volume of CuAl2: PBEsol (360 eV, lengths × 1.0011) and RPBE (360 eV, lengths × 1.0199). Neighbours are an element's atoms up to 1.25 times as far as its nearest. A Bader charge is left out where the program warned that the basins are ill-defined. A segregation energy is a form's energy less that of the guest's lowest form in the perfect crystal, so a negative one means that the boundary binds it. Whether the guest would dissolve or precipitate isn't tested.", "known_errors": "In our tests on 6 cases in conducting compounds, twice the area moved the lowest segregation energy by 0.03 eV on average (3% of the mean size, and at most 0.05 eV), and the change in the work of separation by 0.02 eV on average (2% of the mean size, and at most 0.03 eV). Harder searches on other potentials found a form over 0.05 eV lower, in the bulk or at the boundary, in 1 of 20 random cases, and on the faces in 1 of 20. The wider cells were of NiAl, RuAl and TiN, the searches were in those, ZrN and TaN, and neither had a silicide or an antisite.", "lab_check": "Too few measurements could be compared to pass or fail our segregation energies in conducting compounds. Against the only one, a loosely measured free energy in NiAl, r²SCAN bound the guest too strongly, by 438% of the measured size.", "clean_boundary": {"method": "r²SCAN", "crystal": "θ phase", "disorientation_deg": 77.37, "energy_J_m2": 0.232, "excess_volume_A": 0.16, "work_of_separation_J_m2": 2.21, "roomiest_hole_radius_A": 1.97, "roomiest_hole_radius_in_the_bulk_A": 1.85, "repeat_in_coincidence_cells": 1, "found_by": "A search of 2,770 trials on interatomic potentials, ranked by the learned PET-MAD, varied the grains' slide, the boundary's number of atoms and its repeat, at the crystal's composition. r²SCAN relaxed the lowest candidates, and this is the lowest of those that ended soundly, or the simplest that ties with it. Another form lies within 3% of its energy."}, "in_the_perfect_crystal": [{"form": "in place of Al", "r²SCAN": {"site_without_the_guest": {"neighbours": "4 Cu at a mean 2.56 Å and 11 Al at a mean 3.04 Å", "Voronoi_volume_A3": 15.6}, "guest_off_that_site_A": 0.68, "guest_to_neighbours_A": {"Al": [2.79, 2.91, 2.91, 2.91, 2.91, 3.04, 3.04, 3.14, 3.14], "Cu": [2.86, 2.87, 2.87, 2.87]}, "guest_Voronoi_volume_A3": 17.8, "largest_move_of_the_host_A": 0.77, "guest_Bader_charge_e": 1.21}}], "at_the_boundary": [{"form": "in place of Al, 1.4 Å from the plane", "such_places_per_nm2": 8.67, "r²SCAN": {"site_without_the_guest": {"neighbours": "4 Cu at a mean 2.58 Å and 11 Al at a mean 3.07 Å", "Voronoi_volume_A3": 16.3}, "guest_off_that_site_A": 0.62, "guest_to_neighbours_A": {"Al": [2.81, 2.89, 2.89, 2.96, 3.01, 3.01, 3.03, 3.1, 3.22], "Cu": [2.84, 2.9, 2.91, 2.92, 3.53]}, "guest_Voronoi_volume_A3": 18.3, "largest_move_of_the_host_A": 0.66, "segregation_energy_eV": -0.22}}, {"form": "in place of Al, 2.9 Å from the plane", "such_places_per_nm2": 8.67, "r²SCAN": {"site_without_the_guest": {"neighbours": "4 Cu at a mean 2.54 Å and 10 Al at a mean 3.04 Å", "Voronoi_volume_A3": 15.7}, "guest_off_that_site_A": 1.23, "guest_to_neighbours_A": {"Al": [2.93, 2.95, 2.95, 2.98, 3.0, 3.06, 3.13, 3.26, 3.26, 3.5], "Cu": [2.99, 3.09, 3.12, 3.15, 3.18, 3.27, 3.35, 3.37]}, "guest_Voronoi_volume_A3": 19.5, "largest_move_of_the_host_A": 1.52, "segregation_energy_eV": -0.1}}, {"form": "in place of Al, 2.5 Å from the plane", "such_places_per_nm2": 8.67, "r²SCAN": {"site_without_the_guest": {"neighbours": "4 Cu at a mean 2.59 Å and 9 Al at a mean 2.98 Å", "Voronoi_volume_A3": 15.8}, "guest_off_that_site_A": 0.61, "guest_to_neighbours_A": {"Al": [2.79, 2.91, 2.92, 2.95, 2.96, 3.07, 3.08, 3.14, 3.15], "Cu": [2.8, 2.88, 2.88, 2.93]}, "guest_Voronoi_volume_A3": 18.1, "largest_move_of_the_host_A": 0.73, "guest_Bader_charge_e": 1.21, "segregation_energy_eV": -0.07}}, {"form": "in place of Al, on the plane (the roomiest site)", "such_places_per_nm2": 4.34, "r²SCAN": {"site_without_the_guest": {"neighbours": "4 Cu at a mean 2.61 Å and 13 Al at a mean 3.23 Å", "Voronoi_volume_A3": 17.3}, "guest_to_neighbours_A": {"Cu": [2.63, 2.7, 2.87, 2.88], "Al": [2.95, 2.95, 2.96, 3.04, 3.04, 3.04, 3.09, 3.3, 3.31, 3.44, 3.45, 3.46, 3.47]}, "guest_Voronoi_volume_A3": 18.0, "largest_move_of_the_host_A": 0.25, "segregation_energy_eV": 0.07}}, {"form": "in place of Al, on the plane (the tightest site)", "such_places_per_nm2": 4.34, "r²SCAN": {"site_without_the_guest": {"neighbours": "4 Cu at a mean 2.48 Å and 9 Al at a mean 2.94 Å", "Voronoi_volume_A3": 14.5}, "guest_to_neighbours_A": {"Cu": [2.6, 2.61, 2.62, 2.79], "Al": [2.81, 2.82, 2.94, 2.99, 3.0, 3.0, 3.01, 3.04, 3.17]}, "guest_Voronoi_volume_A3": 16.2, "largest_move_of_the_host_A": 0.34, "segregation_energy_eV": 0.99}}], "lowest_form": {"segregation_energy_eV": {"r²SCAN": -0.22, "PBEsol": -0.21, "RPBE": -0.19}, "agreement": "The methods agree on the sign. In r²SCAN, PBEsol and RPBE the boundary binds the guest. They span 0.03 eV, or 14% of the largest."}, "cohesion": {"method": "The cell is parted at the weakest cut that was found for the clean boundary (others may be as weak) by 13 Å of vacuum, with a dipole correction, and relaxed. The change in the work of separation is the guest's energy on the faces less that in its lowest form at the boundary (Rice and Wang's measure), so a positive one strengthens it and a negative one embrittles it. This is ideal brittle parting, with no plasticity, and it matters only as far as the guest gathers there. r²SCAN relaxed 3 of the potential's forms on the faces.", "lab_check": "Too few measurements could be compared to pass or fail our changes to cohesion in conducting compounds. r²SCAN had the right sign for 0 of 2 guests that mechanical tests find to strengthen NiAl's boundaries, or for 2 of 2 with the guest left where the cut finds it. No other compound was checked.", "with_the_guest_in_its_lowest_form_on_or_just_under_either_face": {"form": "in place of Al, 1.4 Å beneath the outermost plane of a face that ends in Al and Cu", "r²SCAN": {"site_without_the_guest": {"neighbours": "4 Cu at a mean 2.54 Å and 9 Al at a mean 2.99 Å", "Voronoi_volume_A3": 16.3}, "guest_off_that_site_A": 1.03, "guest_to_neighbours_A": {"Al": [2.9, 2.9, 2.94, 2.95, 3.02, 3.14, 3.14, 3.29], "Cu": [2.98, 2.98, 3.0, 3.03, 3.3, 3.38, 3.42]}, "guest_Voronoi_volume_A3": 21.4, "largest_move_of_the_host_A": 1.28, "change_in_work_function_eV": -0.07, "segregation_energy_eV": -0.04}, "change_in_work_of_separation_eV_per_guest": {"r²SCAN": 0.19, "PBEsol": 0.21, "RPBE": 0.31}, "at_this_coverage": {"r²SCAN": {"J_m2": 0.03, "percent_of_the_clean_work": 1.5}}, "agreement": "The methods agree on the sign. In r²SCAN, PBEsol and RPBE it raises the work of separation of the boundary. They span 0.12 eV, or 39% of the largest."}, "with_the_guest_left_where_that_cut_finds_it": "the same form"}, "structure": {"about": "The lowest form at the boundary, relaxed in r²SCAN, in Å, from the guest outwards. The boundary is normal to z.", "cell": [[9.002, -3.842, 0.0], [6.001, 7.685, 0.0], [0.0, 0.0, 26.559]], "atoms": "Zr 0.00 0.00 0.00; Al -1.53 -1.22 2.02; Cu -0.49 1.26 -2.49; Al -1.41 -1.15 -2.25; Al 0.49 -2.65 -1.07; Cu 2.52 0.39 1.39; Cu -0.48 2.81 -0.61; Cu 2.63 -1.14 -0.58; Al -1.61 2.06 1.39; Al -2.54 1.23 -1.02; Al 1.65 -2.11 1.38; Al 0.51 0.41 2.96; Al 1.51 -0.29 -2.70; Al 1.39 2.62 1.23; Cu -3.31 -1.10 -0.56; Cu -0.51 -3.34 1.34; Cu -3.41 0.40 1.40; Al 3.39 1.18 -0.96; Al 1.54 2.71 -2.11; Cu 2.60 -1.12 3.36; Al -2.57 -3.56 -0.20; Cu -0.45 2.81 3.36; Cu -0.45 -0.26 -4.38; Cu 2.59 -2.65 -2.47; Cu -0.47 4.36 1.38; Al 0.45 -2.63 3.76; Al -2.57 1.23 3.77; Al -1.44 3.60 -2.83; Al 0.52 -2.62 -4.03; Al 4.52 -1.16 1.37; Al -2.50 1.24 -4.03; Al -2.51 4.27 -0.22; Cu -0.43 -4.92 -0.59; Cu -3.45 -2.65 -2.44; Cu -3.52 -1.10 3.42; Al -4.39 -2.04 1.38; Al 4.54 1.83 1.37; Al 0.47 2.08 -4.69; Al 4.59 -1.11 -2.14; Al -1.41 -4.12 -2.84; Al -4.38 -0.31 -2.82; Al 3.44 1.20 3.74; Al -1.44 -1.13 4.90; Al 1.44 -4.95 1.39; Cu -0.47 1.22 5.17; Al -2.62 -3.61 2.97; Al 3.43 1.19 -3.98; Al -5.41 0.36 -0.23; Al -2.52 -1.79 -4.70; Al 1.58 -4.96 -2.16; Al 1.56 -0.29 5.54; Al -2.50 4.27 2.97; Al 1.55 2.71 4.89; Cu -0.45 -4.91 3.34; Al 1.58 -0.29 -5.88; Al 3.49 -1.77 -4.68; Cu 2.53 3.55 -4.33; Cu 5.50 1.24 -2.45; Al -5.54 -2.59 -0.99; Al -5.51 0.35 3.00; Cu 2.53 -2.63 5.23; Cu -0.47 -1.78 -6.23; Cu 2.56 -4.12 -4.35; Al -1.43 0.57 -6.57; Al -1.44 3.58 5.57; Al 4.58 -1.13 4.91; Cu -3.48 -2.65 5.23; Cu 2.52 2.06 -6.21; Cu 5.51 -0.25 -4.34; Al -1.43 3.57 -5.88; Al -1.44 -4.13 5.56; Cu -0.48 -0.28 7.07; Al 1.54 -4.94 4.90; Al -4.44 -0.29 5.62; Al -5.58 -2.59 3.76; Al 0.48 -2.63 6.75; Al -5.50 -2.62 -4.01; Al -2.51 1.23 6.75; Al -1.43 -4.12 -5.88; Al -4.41 -0.28 -5.88; Cu -3.47 2.07 -6.22; Al 1.58 -3.27 -6.56; Al 3.47 1.21 6.74; Cu 5.52 1.22 5.20; Al 0.47 2.05 7.42; Al 4.57 0.57 -6.54; Al 0.48 2.07 -7.74; Al 1.57 4.40 -6.55; Al -2.53 -1.79 7.44; Al 6.50 2.07 -4.68; Cu 2.52 3.55 7.10; Al -2.52 -1.78 -7.75; Al 3.48 -1.78 7.44; Al 0.49 -0.94 -8.42; Cu 2.53 0.57 -8.10; Cu 2.52 -4.13 7.10; Al 3.49 -1.77 -7.74; Cu -0.48 -3.27 -8.11; Al 1.55 -0.28 8.61; Cu -3.48 0.57 -8.11; Cu 5.51 -0.27 7.09; Al -5.53 -2.64 6.77; Cu -0.48 -1.78 8.95; Cu -6.47 -1.78 -6.22; Cu -0.48 4.41 -8.10; Al -2.51 2.91 -8.41; Al -1.44 0.56 9.28; Al -1.43 3.56 8.61; Cu 2.51 2.05 8.96; Al 3.49 2.90 -8.41; Al -1.44 -4.13 8.62; Al -1.38 0.57 -9.55; Al -4.44 -0.28 8.62; Cu -3.48 2.06 8.96; Al 1.56 -3.27 9.30; Al 6.48 2.06 7.42; Al -5.51 -0.93 -8.42; Al 1.62 -3.27 -9.55; Al 6.48 2.07 -7.74; Cu 2.49 -0.97 -9.96; Al 4.56 0.57 9.29; Cu -0.52 2.88 -9.96; Al 1.56 4.40 9.30; Al 1.59 1.43 -10.34; Cu -3.52 -0.97 -9.96; Al 4.62 0.57 -9.54; Al 1.62 4.41 -9.55; Al 0.47 2.06 10.48; Al -1.42 -2.41 -10.34; Al -2.53 -1.78 10.47; Cu -0.51 -4.81 -9.96; Cu 2.52 0.56 10.84; Al 3.48 -1.78 10.48; Al 0.48 -0.94 11.15; Cu -6.49 -1.78 8.97; Cu -0.49 -3.27 10.84; Al -4.42 1.43 -10.34; Cu -3.48 0.57 10.84; Al -1.42 5.27 -10.34; Cu -0.49 4.41 10.84; Al -2.52 2.90 11.16; Al 0.60 -0.92 -11.91; Cu -0.44 1.34 -11.91; Al 3.48 2.90 11.15; Al -2.48 -0.05 -11.91; Al -1.38 0.57 12.28; Al 3.53 -0.05 -11.91; Cu 2.56 -2.51 -11.91; Al -5.52 -0.94 11.15; Al 6.47 2.06 10.48; Al -2.40 2.92 -11.91; Al 0.52 3.79 -11.91; Al 0.52 -3.89 -11.91; Cu -3.44 -2.51 -11.91; Al 3.60 2.92 -11.91; Al 1.62 -3.27 12.28; Cu 2.49 -0.97 12.69; Cu -0.52 2.88 12.69; Al -5.41 -0.92 -11.91; Al 4.62 0.57 12.29; Al 1.62 4.41 12.29; Cu -3.52 -0.97 12.69; Cu 5.56 1.34 -11.91; Al 1.59 1.43 13.08; Al -1.42 -2.41 13.08; Cu -0.51 -4.81 12.69; Al -4.42 1.43 13.08; Al -1.42 5.27 13.08"}, "run_times": ["relaxations with the learned potential PET-MAD, which propose the guest's sites, 3 runs (96 to 168 atoms): 84 to 290 s each on 16 vCPUs (AMD EPYC, Intel Xeon).", "r²SCAN relaxation, 19 runs (96 to 168 atoms): 84 to 907 s each on 8 vCPUs (AMD EPYC, Intel Xeon).", "r²SCAN single point, with a search for lower electronic states, in the DFT code, 2 runs (96 atoms): 331 to 375 s each on 8 vCPUs (AMD EPYC).", "PBEsol stresses of the perfect crystal, for its lattice, in the DFT code (6 atoms): 51 s on 16 vCPUs (AMD EPYC).", "PBEsol single point, with a search for lower electronic states, in the DFT code, 2 runs (96 atoms): 137 to 158 s each on 8 vCPUs (AMD EPYC).", "RPBE stresses of the perfect crystal, for its lattice, in the DFT code (6 atoms): 49 s on 16 vCPUs (AMD EPYC).", "RPBE single point, with a search for lower electronic states, in the DFT code, 2 runs (96 atoms): 138 to 163 s each on 8 vCPUs (AMD EPYC).", "r²SCAN single point, with a search for lower electronic states, in the DFT code, 2 runs (168 atoms): 26 to 41 s each on one H200.", "r²SCAN single point, with a search for lower electronic states, in the DFT code, 5 runs (168 atoms): 499 to 1,701 s each on 16 vCPUs (AMD EPYC, Intel Xeon, Intel Xeon 6975P-C).", "PBEsol single point, with a search for lower electronic states, in the DFT code, 2 runs (168 atoms): 21 to 33 s each on one H100.", "PBEsol single point, with a search for lower electronic states, in the DFT code, 2 runs (168 atoms): 16 to 22 s each on one H200.", "RPBE single point, with a search for lower electronic states, in the DFT code, 2 runs (168 atoms): 24 to 25 s each on one H100.", "RPBE single point, with a search for lower electronic states, in the DFT code, 2 runs (168 atoms): 18 to 35 s each on one H200.", "r²SCAN single point, with a search for lower electronic states, in the DFT code (168 atoms): 45 s on one H100."]}